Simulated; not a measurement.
{"formula": "RhPSe", "space_group": "Pmn2_1", "property": "effective masses", "method": {"name": "r²SCAN without spin–orbit coupling or phonons, as the bare bands' conductivity masses, averaged over each edge's carriers at 300 K", "program": "The DFT code and BoltzTraP2 26.3.1", "known_error": "We have no test on the edges of a gap that may lie between d levels, whose masses depend strongly on the functional."}, "notes": ["A carrier's mass is the harmonic mean over directions.", "The distance to the next band is the least at one k-point, among the states within 0.1 eV of the edge.", "Coordinates of k are in the reciprocal axes of the conventional cell."], "caution": "Some of these results are doubtful; see the notes after them.", "values": {"electron_mass_mₑ": 0.44, "electron_masses_by_direction_mₑ": {"along c": 0.37, "along b": 0.43, "along a": 0.53}, "electron_density_of_states_mass_mₑ": 0.83, "effective_density_of_conduction_states_at_300_K_per_cm3": 1.9e+19, "conduction_bottom_at": "zone-boundary point k = (0.5, 0, 0.5)", "distance_to_the_next_conduction_band_eV": 0.0, "hole_mass_mₑ": 0.37, "hole_masses_by_direction_mₑ": {"along b": 0.29, "along a": 0.31, "along c": 0.7}, "hole_density_of_states_mass_mₑ": 0.59, "effective_density_of_valence_states_at_300_K_per_cm3": 1.1e+19, "valence_top_at": "near k = (0, 0.43, 0)", "distance_to_the_next_valence_band_eV": 0.45}, "structure": {"cell": {"a": 3.648, "b": 4.793, "c": 5.825}, "sites": [["Rh", "2a", 0, 0.225, 0], ["P", "2a", 0, 0.0468, 0.3744], ["Se", "2a", 0, 0.4387, 0.6117]], "relaxed_in": "r²SCAN", "starting_structure": "a calculated one from the Alexandria database"}, "ground_state": {"method": "r²SCAN", "program": "dft", "energy_above_hull_meV_per_atom": 45, "magnetic_order": "none"}, "notes_on_the_results": {"notes": ["Two bands meet at the conduction bottom, to within 5 meV.", "The gap of these bands, 0.11 eV, is well under HSE06's with spin–orbit coupling, 0.51, but HSE06 can overstate the gaps of such compounds, so either may be the nearer.", "The remaining notes are on the crystal's structure and ground state.", "The crystal lies 45 meV per atom above another structure of this formula, one from Alexandria in space group Pca2_1.", "Another structure of this formula, one from the Materials Project in space group P2_13, lies 25 meV per atom below the crystal.", "In r²SCAN, a gap as narrow as this crystal's is often half the real one, or less."]}, "run_times": {"this_property": ["r²SCAN single point with band energies, 7 runs (6 atoms, 224 k-points): from 8 s (bands at 96 k-points) to 20 s (bands at 320 k-points) on 4 vCPUs (AMD EPYC), summing to 1.7 min.", "BoltzTraP2, band interpolation and Boltzmann transport (6 atoms, 3 bands, 627 irreducible k-points): 38 s on 4 vCPUs (AMD EPYC).", "Together these used 9.3 vCPU-minutes."]}}